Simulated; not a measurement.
{"formula": "Cs3NaZn2H8", "space_group": "P-3m1", "property": "effective masses", "method": {"name": "r²SCAN without spin–orbit coupling or phonons, as the bare bands' conductivity masses, averaged over each edge's carriers at 300 K", "program": "The DFT code and BoltzTraP2 26.3.1", "known_error": "In our tests against HSE06 with spin–orbit coupling, r²SCAN's mean masses were 8% off for the electrons of 12 semiconductors and 13% off for the holes of nine, which were mostly too light."}, "notes": ["A carrier's mass is the harmonic mean over directions.", "The distance to the next band is the least at one k-point, among the states within 0.1 eV of the edge.", "The remaining notes are on the crystal's structure and ground state.", "The gap in r²SCAN is typically 20 to 30% too narrow, by our tests."], "structure": {"cell": {"a": 6.13, "c": 8.225}, "sites": [["Cs", "1a", 0, 0, 0], ["Cs", "2d", "1/3", "2/3", 0.3025], ["Na", "1b", 0, 0, 0.5], ["Zn", "2d", "1/3", "2/3", 0.7376], ["H", "2d", "1/3", "2/3", 0.9347], ["H", "6i", 0.1867, 0.8133, 0.6645]], "relaxed_in": "r²SCAN", "starting_structure": "a calculated one from the Alexandria database"}, "values": {"electron_mass_mₑ": 0.53, "electron_masses_by_direction_mₑ": {"in the ab plane": 0.4, "along c": 1.5}, "electron_density_of_states_mass_mₑ": 0.89, "effective_density_of_conduction_states_at_300_K_per_cm3": 2.1e+19, "conduction_bottom_at": "Γ", "distance_to_the_next_conduction_band_eV": 0.57, "hole_mass_mₑ": 1.5, "hole_masses_by_direction_mₑ": {"in the ab plane": 6.4, "along c": 0.6}, "hole_density_of_states_mass_mₑ": 3.1, "effective_density_of_valence_states_at_300_K_per_cm3": 1.4e+20, "valence_top_at": "Γ", "distance_to_the_next_valence_band_eV": 0.19}, "ground_state": {"method": "r²SCAN", "program": "dft", "energy_above_hull_meV_per_atom": 6, "magnetic_order": "none"}, "run_times": {"this_property": ["r²SCAN single point with band energies (14 atoms, 36 k-points, bands at 31 k-points): 13 s on 4 vCPUs (Intel Xeon).", "r²SCAN single point with band energies, 4 runs (14 atoms, 36 k-points): from 8 s (bands at 193 k-points) to 15 s (bands at 320 k-points) on 16 vCPUs (Intel Xeon), summing to 50 s.", "BoltzTraP2, band interpolation and Boltzmann transport (14 atoms, 6 bands, 439 irreducible k-points): 5 s on 4 vCPUs (AMD EPYC).", "Together these used 15 vCPU-minutes."]}}